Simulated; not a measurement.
{"material": "amorphous Tm₀.₆B₀.₄O₁.₅ on Si", "family": "amorphous insulators on silicon, germanium and other cubic channels", "design": {"channel": "Si", "host": "Tm", "guest": "B", "share": 0.4, "nitrogen": 0}, "what": "one cell of amorphous Tm₀.₆B₀.₄O₁.₅", "formula": "Tm26B18O66", "method": "Quenched from the melt with the learned potential PET-MAD, which also gave the vibrations, and relaxed with its cell in r²SCAN (our DFT code). The gap with vibrations is from one snapshot, so its difference from the gap at rest is noisy. A gap is at Γ. It passes over one filled level for every 20 anions, and up to as many empty ones that are spread over fewer than ten atoms. The optical permittivity is from r²SCAN in VASP.", "check_against_measurements": {"summary": "This method failed its check, against internal photoemission from one group on 12 channels and photoemission from seven groups on silicon. Between channels, a change in the insulator's conduction edge over the channel's valence edge was 0.68 eV off (root mean square), where 0.5 was allowed and predicting no change gives 0.70. A change of insulator was 0.69 eV off for electrons, against 0.64, and 0.87 for holes, against 0.92. Without silica, both were about twice as far off as predicting no change. Against internal photoemission, the conduction edges of insulators other than silica lay 0.5 eV too low on silicon, on average, and 0.5 eV too high on germanium. Barriers for holes were 0.7 eV too high on average, and Al₂O₃'s and HfO₂'s on silicon 0.9 to 2.3 eV too high. Nine of the alloy channels weren't compared, SiGe among them. The channel's gap, which the barrier for electrons subtracts, is unchecked, as are the density, the permittivity and the bonds.", "properties": {}}, "known_limit": "Where our DFT code holds a lanthanide's 4f shell in the core, it uses pslibrary's PAW files with an added f projector. That projector was set by agreement with VASP, so a repeat in VASP isn't wholly independent.", "caveats": ["The learned potential treated Tm as Lu. DFT has Tm with its 4f shell in the core, so the edges leave out any 4f levels.", "By our own rule, a cell is partly crystallised if its cations' strongest Bragg peak is over half a perfect crystal's. Glassy ones have 0.15 to 0.4 of it, and some lie between.", "The hybrid's gaps of these glasses can miss those of real films by about 2 eV either way. Silica's is 9.9 eV against a measured 8.9 (Afanas'ev and Stesmans, 2000)."], "quench_ps": 15.0, "partly_crystallised": false, "density_g_cm3": 6.885, "optical_permittivity_zz": 3.248, "gap_ev": {"r2scan": 4.816, "hse06": 5.916, "dielectric_dependent_pbe0": 7.21, "dielectric_dependent_pbe0_with_vibrations": 6.921}, "cations": {"B": {"anions_around": 3.056, "median_bond_angstrom": 1.374}, "Tm": {"anions_around": 6.769, "median_bond_angstrom": 2.265}}, "largest_force_left_ev_angstrom": 0.027, "structure_from_learned_potential": {"lattice_angstrom": [[11.076, 0.0, 0.0], [0.0, 11.076, 0.0], [0.0, 0.0, 11.076]], "sites_fractional": [["O", 0.9991, 0.5594, 0.2468], ["O", 0.4782, 0.29, 0.3253], ["O", 0.3858, 0.8085, 0.748], ["Tm", 0.2139, 0.0581, 0.2571], ["O", 0.5559, 0.7239, 0.2483], ["B", 0.8795, 0.5657, 0.2363], ["O", 0.9508, 0.0575, 0.9203], ["O", 0.4564, 0.7453, 0.9514], ["O", 0.4871, 0.3862, 0.5122], ["Tm", 0.0891, 0.4679, 0.9469], ["O", 0.408, 0.2059, 0.6721], ["B", 0.1044, 0.621, 0.563], ["O", 0.5918, 0.1553, 0.9073], ["O", 0.339, 0.8935, 0.3094], ["Tm", 0.5815, 0.077, 0.7225], ["O", 0.8763, 0.08, 0.5108], ["B", 0.6869, 0.4247, 0.2583], ["Tm", 0.2274, 0.2227, 0.7669], ["B", 0.7207, 0.5282, 0.6581], ["Tm", 0.8354, 0.6599, 0.9816], ["B", 0.38, 0.0102, 0.9374], ["O", 0.3046, 0.8822, 0.5192], ["O", 0.2898, 0.508, 0.2904], ["B", 0.0448, 0.2842, 0.5657], ["O", 0.037, 0.6862, 0.0102], ["O", 0.1894, 0.1764, 0.0983], ["O", 0.6117, 0.9254, 0.5814], ["O", 0.19, 0.7005, 0.6016], ["O", 0.5925, 0.775, 0.8118], ["O", 0.1023, 0.9441, 0.1389], ["O", 0.8285, 0.6687, 0.1914], ["B", 0.9471, 0.1808, 0.9175], ["O", 0.8098, 0.4617, 0.256], ["O", 0.6802, 0.2313, 0.6673], ["O", 0.4778, 0.955, 0.8748], ["O", 0.6443, 0.6371, 0.9811], ["Tm", 0.1063, 0.4197, 0.332], ["Tm", 0.49, 0.6856, 0.6332], ["Tm", 0.7663, 0.812, 0.6854], ["O", 0.1675, 0.2774, 0.5835], ["Tm", 0.3468, 0.3292, 0.171], ["O", 0.6792, 0.639, 0.6205], ["O", 0.6295, 0.9943, 0.3685], ["O", 0.0772, 0.0553, 0.3774], ["O", 0.3572, 0.0694, 0.4193], ["Tm", 0.5309, 0.3604, 0.7088], ["O", 0.9623, 0.259, 0.6605], ["B", 0.3404, 0.9484, 0.4239], ["Tm", 0.4302, 0.8323, 0.1418], ["O", 0.2429, 0.387, 0.864], ["O", 0.1394, 0.5462, 0.4733], ["O", 0.7502, 0.9854, 0.7788], ["O", 0.8117, 0.8478, 0.0412], ["Tm", 0.9927, 0.9071, 0.4562], ["B", 0.5172, 0.2372, 0.9647], ["O", 0.6845, 0.4802, 0.7693], ["Tm", 0.3403, 0.2463, 0.4835], ["Tm", 0.6063, 0.145, 0.2328], ["B", 0.6281, 0.9143, 0.459], ["O", 0.7491, 0.2273, 0.3447], ["O", 0.0932, 0.7797, 0.3593], ["O", 0.3781, 0.5102, 0.0981], ["Tm", 0.7388, 0.0183, 0.979], ["Tm", 0.2076, 0.8684, 0.6974], ["O", 0.4862, 0.3426, 0.9053], ["Tm", 0.1389, 0.0125, 0.9674], ["O", 0.4752, 0.2113, 0.0805], ["O", 0.7783, 0.1228, 0.1381], ["O", 0.4621, 0.6837, 0.4405], ["Tm", 0.8273, 0.316, 0.1002], ["B", 0.5533, 0.7257, 0.3702], ["O", 0.2108, 0.6246, 0.9116], ["O", 0.2341, 0.263, 0.3176], ["B", 0.1084, 0.2644, 0.1301], ["O", 0.9941, 0.3139, 0.4568], ["O", 0.0011, 0.5047, 0.7738], ["O", 0.8827, 0.9073, 0.2986], ["Tm", 0.718, 0.8432, 0.2186], ["B", 0.4645, 0.8309, 0.8416], ["Tm", 0.9288, 0.0561, 0.7001], ["B", 0.321, 0.5727, 0.1882], ["B", 0.5286, 0.379, 0.3976], ["B", 0.5755, 0.7092, 0.921], ["O", 0.3351, 0.9659, 0.0423], ["O", 0.1474, 0.8301, 0.8858], ["O", 0.3116, 0.0915, 0.8801], ["Tm", 0.8493, 0.3791, 0.7895], ["B", 0.9551, 0.6067, 0.7218], ["O", 0.62, 0.4544, 0.358], ["O", 0.9871, 0.6339, 0.6056], ["Tm", 0.0106, 0.7864, 0.1893], ["O", 0.8308, 0.2277, 0.9177], ["O", 0.942, 0.8767, 0.6391], ["O", 0.441, 0.5343, 0.7238], ["O", 0.5927, 0.9561, 0.1228], ["B", 0.1343, 0.7175, 0.9363], ["Tm", 0.8998, 0.1092, 0.305], ["O", 0.6523, 0.7902, 0.4224], ["O", 0.1461, 0.3834, 0.1211], ["O", 0.1246, 0.0437, 0.7335], ["Tm", 0.3745, 0.5162, 0.9015], ["O", 0.8836, 0.4613, 0.982], ["O", 0.2937, 0.6924, 0.187], ["Tm", 0.8023, 0.2703, 0.5187], ["Tm", 0.2605, 0.7023, 0.3952], ["O", 0.9969, 0.2453, 0.1837], ["O", 0.8719, 0.6759, 0.7847], ["O", 0.0445, 0.2536, 0.9051], ["O", 0.6512, 0.3583, 0.1634], ["O", 0.7995, 0.4549, 0.5984]]}, "structure_after_r2scan": {"lattice_angstrom": [[10.949, 0.107, 0.097], [0.107, 11.099, -0.164], [0.097, -0.164, 11.204]], "sites_fractional": [["O", 0.9932, 0.555, 0.2491], ["O", 0.478, 0.2881, 0.3314], ["O", 0.3731, 0.8203, 0.7417], ["Tm", 0.222, 0.0582, 0.2431], ["O", 0.5591, 0.7326, 0.2478], ["B", 0.8737, 0.5686, 0.2323], ["O", 0.946, 0.0602, 0.924], ["O", 0.4455, 0.7505, 0.942], ["O", 0.4882, 0.384, 0.5187], ["Tm", 0.087, 0.4627, 0.9499], ["O", 0.4109, 0.2007, 0.6733], ["B", 0.1583, 0.6079, 0.5834], ["O", 0.5911, 0.1491, 0.9082], ["O", 0.3295, 0.8878, 0.3132], ["Tm", 0.5788, 0.0751, 0.7226], ["O", 0.8836, 0.0794, 0.5084], ["B", 0.676, 0.4323, 0.2589], ["Tm", 0.2235, 0.2151, 0.7694], ["B", 0.721, 0.5281, 0.6528], ["Tm", 0.8308, 0.6625, 0.9774], ["B", 0.378, 0.0148, 0.9424], ["O", 0.2394, 0.8948, 0.509], ["O", 0.2833, 0.5173, 0.2892], ["B", 0.0454, 0.2789, 0.568], ["O", 0.0339, 0.6778, 0.0097], ["O", 0.175, 0.1728, 0.0973], ["O", 0.6211, 0.9349, 0.5768], ["O", 0.2659, 0.67, 0.5859], ["O", 0.5817, 0.775, 0.7996], ["O", 0.1065, 0.9361, 0.1359], ["O", 0.829, 0.6724, 0.184], ["B", 0.9421, 0.183, 0.9166], ["O", 0.7968, 0.4718, 0.2512], ["O", 0.6848, 0.228, 0.6728], ["O", 0.4741, 0.9569, 0.8748], ["O", 0.6372, 0.6442, 0.968], ["Tm", 0.1013, 0.4206, 0.3391], ["Tm", 0.4699, 0.6769, 0.6332], ["Tm", 0.7664, 0.8076, 0.6748], ["O", 0.1686, 0.2685, 0.5867], ["Tm", 0.3501, 0.3341, 0.176], ["O", 0.6753, 0.6369, 0.6164], ["O", 0.6347, 0.9992, 0.3668], ["O", 0.0813, 0.0618, 0.3595], ["O", 0.3488, 0.0633, 0.4253], ["Tm", 0.5312, 0.3576, 0.7116], ["O", 0.9627, 0.2542, 0.6622], ["B", 0.3106, 0.9485, 0.4247], ["Tm", 0.4327, 0.8314, 0.1366], ["O", 0.2451, 0.3808, 0.8653], ["O", 0.1349, 0.53, 0.4954], ["O", 0.7517, 0.9784, 0.7767], ["O", 0.8084, 0.848, 0.0368], ["Tm", 0.0099, 0.9167, 0.4501], ["B", 0.5184, 0.2346, 0.967], ["O", 0.6836, 0.4813, 0.7624], ["Tm", 0.3399, 0.2423, 0.4856], ["Tm", 0.6071, 0.1465, 0.2338], ["B", 0.6371, 0.9211, 0.456], ["O", 0.7482, 0.2293, 0.3461], ["O", 0.0873, 0.7638, 0.3591], ["O", 0.3833, 0.509, 0.1018], ["Tm", 0.738, 0.0174, 0.9767], ["Tm", 0.1782, 0.8462, 0.6956], ["O", 0.4917, 0.3406, 0.9101], ["Tm", 0.1345, 0.0082, 0.9667], ["O", 0.4748, 0.2108, 0.082], ["O", 0.779, 0.1263, 0.1344], ["O", 0.4672, 0.7029, 0.4402], ["Tm", 0.8208, 0.3211, 0.0979], ["B", 0.5601, 0.7366, 0.3691], ["O", 0.2109, 0.6179, 0.9105], ["O", 0.2369, 0.2671, 0.3183], ["B", 0.1034, 0.2692, 0.132], ["O", 0.9959, 0.3091, 0.4613], ["O", 0.003, 0.4977, 0.7736], ["O", 0.8909, 0.9103, 0.2938], ["Tm", 0.7223, 0.8499, 0.2176], ["B", 0.4542, 0.8361, 0.8336], ["Tm", 0.9249, 0.054, 0.6991], ["B", 0.3193, 0.5756, 0.1863], ["B", 0.5263, 0.3794, 0.4031], ["B", 0.5661, 0.7133, 0.9078], ["O", 0.3365, 0.9729, 0.0489], ["O", 0.1403, 0.8222, 0.889], ["O", 0.3064, 0.0951, 0.8891], ["Tm", 0.848, 0.3792, 0.7882], ["B", 0.9814, 0.6115, 0.7379], ["O", 0.6085, 0.4609, 0.3603], ["O", 0.0714, 0.6621, 0.666], ["Tm", 0.0158, 0.7808, 0.1898], ["O", 0.8251, 0.232, 0.9152], ["O", 0.9491, 0.8736, 0.6298], ["O", 0.4408, 0.5296, 0.7334], ["O", 0.5899, 0.9592, 0.1257], ["B", 0.1319, 0.7107, 0.9373], ["Tm", 0.9023, 0.111, 0.2978], ["O", 0.6637, 0.7967, 0.4174], ["O", 0.1501, 0.3835, 0.1216], ["O", 0.1207, 0.0311, 0.7432], ["Tm", 0.3762, 0.5108, 0.9075], ["O", 0.8792, 0.4632, 0.9805], ["O", 0.2924, 0.695, 0.18], ["Tm", 0.8027, 0.2659, 0.5198], ["Tm", 0.2651, 0.7047, 0.3857], ["O", 0.99, 0.2622, 0.1882], ["O", 0.8818, 0.6791, 0.7798], ["O", 0.0412, 0.2538, 0.9028], ["O", 0.6416, 0.3599, 0.1678], ["O", 0.8047, 0.4544, 0.5938]]}, "run_times": ["r²SCAN and HSE06 on the channel's crystal in our DFT code (8 atoms): 26 s on 16 vCPUs (Intel Xeon).", "melt, quench and vibrations of the glass with PET-MAD, 6 runs (110 atoms): 1,004 to 1,323 s each on 4 vCPUs (Intel Xeon).", "r²SCAN relaxation of the glass in our DFT code, 6 runs (110 atoms): 260 to 825 s each on 16 vCPUs (AMD EPYC, Intel Xeon).", "levels of the glass in our DFT code, once with HSE06 and twice with dielectric-dependent PBE0, 6 runs (110 atoms): 285 to 583 s each on 16 vCPUs (AMD EPYC, Intel Xeon).", "melt and quench of the insulator on the channel with PET-MAD, 10 runs (224 atoms): 722 to 1,445 s each on 16 vCPUs (AMD EPYC, Intel Xeon).", "r²SCAN relaxation of the stack in our DFT code, 10 runs (224 atoms): 146 to 671 s each on 16 vCPUs (Intel Xeon)."]}